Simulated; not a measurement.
{"property": "XPS core-level shifts at a defect", "host": "monoclinic HfO₂", "formula": "HfO2", "space_group": "P2_1/c", "defect": "P on a site of Hf", "symbol": "P_Hf(+1)", "charge": 1, "series": ["Core-level shifts of the host's atoms around a guest on a site of Hf in monoclinic HfO₂"], "method": "Every value is calculated by DFT, and not measured, in the plane-wave PAW program VASP 6.6.1. The cell has 144 sites, on a lattice from r²SCAN in our DFT code, with one mean-value k-point, a cutoff of 410 eV and the PAW files Hf_sv_GW, O and P_GW. The start is the lowest state of this charge in an earlier search of many sites, shapes and spins, in r²SCAN and HSE06. Its relaxation is in the meta-GGA r²SCAN, as a closed shell. That state's bonds, charges and core levels are used to choose at most three atoms, within 5.5 Å of the defect. On that structure, r²SCAN, the screened hybrid HSE06 and the GGA PBEsol give each one's binding energy as the difference of two total energies (ΔSCF), without and with a whole core hole. Its electron leaves the cell, the valence electrons relax, and the atoms and the other core electrons are held. The hole has no spin, and there is no spin–orbit coupling. Such an energy holds a constant of the PAW file, so only its shift is given, from a reference in the same supercell. Our own code aligns each cell with the perfect one by its far atoms' core levels, and takes out the potential of a charged defect's images, as Kumagai and Oba's point charges (Phys. Rev. B 89, 195205) in the crystal's calculated static permittivity. Bader charges are from critic2, with the smooth valence density summed in the whole density's basins, so they can differ from all-electron ones. The warm-ups start from neutral atoms' density, which in a charged cell draws a harmless warning from VASP's mixer (BRMIX).", "definitions": "A positive shift is to a higher binding energy. It's that between two peaks of one sample, with one Fermi level, in the limit of few defects. A defect that moves the Fermi level also moves all the peaks together, which isn't counted. A charged defect's own potential is counted, with no screening by free carriers or by a nearby defect of the other sign. The initial-state part is from the Kohn–Sham core level in the ground state, and the screening part is the rest, which is negative where the electrons screen the hole better than at the reference. The final state is the one that an SCF with a closed shell reached, and there are no satellites, widths or intensities. Few atoms lie beside a dilute defect, so a shift doesn't show that its peak could be seen. A small v is a vacancy.", "lab_check": "This method missed its lab check, whose mark was a mean miss of 25%. On 36 shifts of a host's atom with one or two known bonds changed, r²SCAN's mean miss was 0.63 eV, or 56% of the measured shifts' mean size (59% in HSE06 and 52% in PBEsol). Of the 34 that were measured at 0.3 eV or more, it gave 33 the right sign and 1 almost no shift, but it gave the smaller shift of Si–H in silicon the wrong sign. All are lines of O, C, Si, Ge or As, so no metal's line was checked, and none was measured at a lone defect in a bulk crystal. They are of the same bond at a surface, at an interface or in a film, where its strain, screening and charge differ. Our shift was too large in 13 of the 14 where our defect was charged (mostly O–H), and too small in 15 of the 22 where it was neutral. On 6 shifts between two forms of a guest, mostly in heavily doped or implanted samples, r²SCAN's mean miss was 2.55 eV (89%), with every sign right. Most of that miss is from two shifts in SiO₂ between forms of opposite charge, which it made about 2.5 times too large.", "known_error": "In our tests in r²SCAN, a cell about twice as large moved 35 shifts at 16 charged defects by a mean 0.02 eV (1.5% of their mean size) and at most 0.08, and 12 shifts at 6 neutral ones by a mean 0.04 eV (6%) and at most 0.15, at a deep defect in silicon. A cutoff of 600 eV with harder PAW files for the light elements moved 20 shifts by a mean 0.01 eV (0.7%). Like atoms' core levels in the perfect cells differ by up to 0.04 eV, and mostly by under 0.01, so a shift of under 0.1 eV means little. Searching 47 defects again, with three times the random moves, found a state that was over 0.1 eV lower at 5 of their 154 stable charges (3%), all in oxides.", "notes": ["P's own line isn't given, as this defect is the reference for P's other forms in this crystal.", "In our tests on a few gas molecules, this PAW file for Hf, with its frozen core, made Hf 4f shifts from the HfO₂ molecule's line about 0.3 eV (19%) larger than all-electron ΔSCF's in PySCF."], "lines": [{"line": "O 1s", "atom": "O2", "which": "the O whose bonds the defect changes most, or one of several such, which is on or near a site of its own, 1.5 Å from the nearest part of the defect", "neighbours_in_r²SCAN": "1 P at 1.54 Å and 2 Hf at 2.59 to 2.71 Å", "Bader_charge_in_r²SCAN_e": -1.49, "against": "the line of O on the same kind of site in the perfect crystal", "shift_eV": {"r²SCAN": 1.31, "HSE06": 1.26, "PBEsol": 1.17}, "shift_from_the_mean_line_of_all_its_sites_eV": {"r²SCAN": 1.55, "HSE06": 1.52, "PBEsol": 1.41}, "agreement_between_methods": "The three methods agree on the sign. They span 0.14 eV, or 11% of their mean size.", "parts_in_r²SCAN_eV": {"initial_state": 0.84, "screening": 0.47}, "alignment_and_images_included_in_r²SCAN_eV": 0.12, "reference_sites_in_r²SCAN": [{"is_this_atom's": true, "share": 0.5, "neighbours": "4 Hf at 2.14 to 2.25 Å", "Bader_charge_e": -1.35, "shift_from_the_mean_eV": 0.24}, {"share": 0.5, "neighbours": "3 Hf at 2.04 to 2.14 Å", "Bader_charge_e": -1.29, "shift_from_the_mean_eV": -0.24}]}, {"line": "Hf 4f", "atom": "Hf17", "which": "the Hf whose bonds the defect changes most, or one of several such, which is on or near a site of its own, 4.0 Å from the nearest part of the defect", "neighbours_in_r²SCAN": "6 O at 1.97 to 2.24 Å", "Bader_charge_in_r²SCAN_e": 2.61, "against": "the line of Hf in the perfect crystal", "shift_eV": {"r²SCAN": 0.19, "HSE06": 0.21, "PBEsol": 0.2}, "agreement_between_methods": "The three methods agree on the sign. They span 0.02 eV, or 10% of their mean size.", "parts_in_r²SCAN_eV": {"initial_state": 0.18, "screening": 0.01}, "alignment_and_images_included_in_r²SCAN_eV": 0.11, "reference_sites_in_r²SCAN": [{"neighbours": "7 O at 2.04 to 2.25 Å", "Bader_charge_e": 2.65}]}, {"line": "O 1s", "atom": "O4", "which": "of the O at and around the defect, the one with the largest initial-state shift, which is on or near a site of its own, 1.6 Å from the nearest part of the defect", "neighbours_in_r²SCAN": "1 P at 1.56 Å and 2 Hf at 2.26 to 2.27 Å", "Bader_charge_in_r²SCAN_e": -1.49, "against": "the line of O on the same kind of site in the perfect crystal", "shift_eV": {"r²SCAN": 2.25, "HSE06": 2.26, "PBEsol": 2.1}, "shift_from_the_mean_line_of_all_its_sites_eV": {"r²SCAN": 2.01, "HSE06": 2.0, "PBEsol": 1.86}, "agreement_between_methods": "The three methods agree on the sign. They span 0.16 eV, or 7% of their mean size.", "parts_in_r²SCAN_eV": {"initial_state": 1.64, "screening": 0.61}, "alignment_and_images_included_in_r²SCAN_eV": 0.12, "reference_sites_in_r²SCAN": [{"share": 0.5, "neighbours": "4 Hf at 2.14 to 2.25 Å", "Bader_charge_e": -1.35, "shift_from_the_mean_eV": 0.24}, {"is_this_atom's": true, "share": 0.5, "neighbours": "3 Hf at 2.04 to 2.14 Å", "Bader_charge_e": -1.29, "shift_from_the_mean_eV": -0.24}]}], "structure_in_r²SCAN": {"shape": "One P lies 0.67 Å from a 7-fold site of Hf, with 4 O at 1.54 to 1.60 Å. Of the host's other atoms, these have drawn apart: Hf–O from 2.24 to 3.00 Å.", "largest_force_eV_per_Å": 0.02, "triplet_above_the_closed_shell_at_this_structure_and_k_point_eV": 4.7, "nearest_and_most_shifted_atoms": {"columns": "atom, x, y and z (Å from the defect's middle), Bader charge (e), and initial-state shift (eV; Hf 4f and O 1s) from its own site in the perfect crystal, or for one of the defect's own atoms from its reference", "rows": ["P1 0.000 0.000 0.000 +3.69 –", "O2 -1.015 -0.817 -0.814 -1.49 +0.84", "O3 1.235 -0.933 0.203 -1.48 +1.64", "O4 0.464 1.306 -0.719 -1.49 +1.64", "O5 -0.063 0.489 1.521 -1.47 +1.62", "O6 -1.944 -1.682 1.387 -1.28 -0.49", "Hf7 1.880 -0.440 2.251 +2.63 +0.61", "O8 -2.444 1.282 1.135 -1.30 -0.58", "O9 -1.960 1.318 -1.830 -1.29 -0.50", "O10 2.851 1.145 1.002 -1.36 +0.31", "O11 1.518 -1.917 -2.308 -1.29 +0.19", "Hf12 -0.296 2.200 -2.648 +2.65 +0.13", "O13 0.616 -1.866 2.894 -1.30 +0.29", "Hf14 2.271 2.638 -0.400 +2.65 +0.48", "O15 0.949 0.707 -3.319 -1.29 +0.10", "Hf16 2.318 -2.643 -0.458 +2.66 +0.39", "Hf17 -0.150 -3.048 -2.619 +2.61 +0.18"]}, "primitive_cell_Å": ["5.1136 0.0000 -0.0068", "0.0000 5.1816 0.0000", "-0.8647 0.0000 5.2237"], "supercell_matrix": [[-1, 2, -1], [1, 2, 1], [2, -1, -1]], "nearest_image_Å": 12.4}, "run_times": ["r²SCAN relaxation in VASP, with core levels and a triplet's single point (144 atoms): 1,447 s on 16 vCPUs (AMD EPYC).", "r²SCAN relaxation of the perfect cell in VASP, with core levels and Bader charges (144 atoms): 341 s on 16 vCPUs (AMD EPYC).", "r²SCAN single point in VASP, and its Bader charges in critic2, 2 runs (144 atoms): 274 to 327 s each on 16 vCPUs (AMD EPYC).", "r²SCAN single points without a core hole and with each, in VASP, from a semilocal warm-up, 3 runs (144 atoms): 580 to 1,096 s each on 16 vCPUs (AMD EPYC).", "HSE06 single point without a core hole, in VASP, from a semilocal warm-up, 2 runs (144 atoms): 1,096 to 2,099 s each on 16 vCPUs (AMD EPYC, Intel Xeon).", "HSE06 single point with a core hole, in VASP, from a semilocal warm-up, 6 runs (144 atoms): 1,060 to 1,987 s each on 16 vCPUs (AMD EPYC, Intel Xeon).", "PBEsol single points without a core hole and with each, in VASP, from a semilocal warm-up, 3 runs (144 atoms): 370 to 706 s each on 16 vCPUs (AMD EPYC, Intel Xeon).", "PBEsol single point without a core hole, in VASP, from a semilocal warm-up (144 atoms): 222 s on 16 vCPUs (AMD EPYC)."]}